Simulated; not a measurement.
{"title": "On fluorinated monoclinic ZrO₂(-111), with 18.0 F per nm², one Zr atom takes 2 N₂H₄", "sort": "ligand addition", "process": "A model of a step in thermal atomic layer etching. Materials and reagents are varied systematically, so this pair needn't be a known or workable etch.", "surface": "fluorinated monoclinic ZrO₂(-111), with 18.0 F per nm². The reacting atom is one of the top Zr atoms, chosen for its bonds to F. As prepared it has 5 F and 3 O as neighbours, of which 1 F is terminal. But the starting surface here is a rebuilt form that a search found, 0.85 eV below the prepared one in r²SCAN+rVV10, in which the Zr atom has already come out onto the surface, 6.4 Å from its site, and has 6 F as neighbours. An O and an F have also traded sites 8 Å from that atom, which gives 0.2 eV of that gain.", "notation": "Each energy is that of its equation's right side less the left, so it's negative where energy is released. What isn't in square brackets is a gas.", "series": [{"series": "On fluorides and fluorinated surfaces, a metal atom takes 2 N₂H₄", "what_changes": "the surface", "here": "fluorinated monoclinic ZrO₂(-111), with 18.0 F per nm²"}, {"series": "On fluorinated monoclinic ZrO₂(-111), with 18.0 F per nm², one Zr atom takes 2 of a neutral base", "what_changes": "the ligand", "here": "N₂H₄"}, {"series": "On fluorinated monoclinic ZrO₂(-111), with 18.0 F per nm², one Zr atom takes one N₂H₄ after another", "what_changes": "their number", "here": 2}], "method": {"slab": "The slab was cut from the bulk crystal, with 3 trilayers, of which the lowest is held. Some of the top layer's O were each exchanged for two F, at places that were sought with the learned potential PET-MAD and ranked in r²SCAN+rVV10. That layer is an oxyfluoride, with about a quarter of the F below the surface. Its back has the same ending, which is held too. For this record DFT relaxed all but the 48 held atoms of the slab's 132 (Zr₃₆O₄₈F₄₈), in a periodic cell of 11.97 by 12.18 Å at 114° (1.33 nm²) that is 30 Å high.", "dft": "Plane-wave PAW DFT in our DFT code, with a cutoff of 570 eV (around which the plane waves fade out), the Γ point alone, Gaussian smearing of 0.02 eV and a dipole correction. Each gas is one molecule in a box, at the same cutoff. Structures were converged on r²SCAN+rVV10's own forces, to 0.03 eV/Å unless a doubt says otherwise, by our optimiser, in which a learned potential only chooses the next point. Each energy is then a single point with a search for lower electronic states, magnetic ones included. The values in HSE06-D3(BJ), rev-vdW-DF2, RPBE and ωB97M-V are such single points on r²SCAN+rVV10's structures, and not those methods' own minima or saddles. RPBE has no dispersion term, so can put a state that dispersion binds, as it does a large adsorbed molecule, far too high.", "search": "Each changed surface was searched with the potential PET-MAD-S 1.6, learned from r²SCAN without spin, with D3(BJ) added, in 528 to 768 relaxations from random starts, short hot dynamics, ligands placed anew and hops of anions. Only forms in which every ligand is whole and bonded to the reacting atom, and no other metal atom has moved by over 1.6 Å, were counted. Those counts include a deeper search, from new starts and with more moves of anions, for the starting surface, the surface with 1 N₂H₄ on its Zr atom, the surface with 2 N₂H₄ on its Zr atom and the surface without its Zr atom and 4 F. The prepared surface stays the start unless DFT puts another form over 0.1 eV lower. A further search began from a form of the state before that DFT had relaxed. The vacancy was also searched without the limit on moves, which found nothing over 0.1 eV below the given form. More starts were then made from these states' forms and their relatives' (with other ligands, or more or fewer, on this slab or a like one), and most were first relaxed and ranked with a second learned potential. Such a start led DFT to the given form of [the starting surface], [the surface with 1 N₂H₄ on its Zr atom], [the surface with 2 N₂H₄ on its Zr atom] and [the surface without its Zr atom and 4 F]. This record's counts and times leave out that ranking, and the starts that weren't kept. Molecules' shapes and spins were searched with the learned potential OrbMol-v2. DFT relaxed the lowest one or few of each, and its own lowest is given. A lower form may exist."}, "known_errors": ["This sort of step hasn't been checked against measurements on surfaces.", "A search with twice the effort and another seed led DFT to a form of one of the changed surfaces over 0.1 eV lower in 11 of 46 repeated cases (by up to 1.33 eV). Those repeats were made without any deeper search. On halides, slabs with 1.5 to 2.1 times the atoms changed 12 cases' energies by 0.076 eV on average (2.1% of their mean size), and by at most 0.22. VASP, on the same structures and where it found the same total moments, changed 26 cases' energies by 0.035 eV on average (1.3% of their mean size), and by at most 0.18. A finer k-mesh changed 24 cases' energies by 0.007 eV on average (0.2% of their mean size), and by at most 0.08.", "With two or more ligands on the atom, one search alone can miss a far lower form. ", "Molecules and crystals passed our check of the changes between like cases, against measured or tabulated enthalpies, which include the vibrations that these energies lack. r²SCAN+rVV10's mean errors, with their shares of the enthalpies' mean size, were 0.17 eV (5%) for 19 sublimations of halides, 0.10 eV (9%) for 13 gaseous dimers and adducts, 0.31 eV (33%) for 9 gas reactions that each exchange two to four F for Cl (half of it from InF₃ alone) and 0.33 eV (35%) for 4 reactions that form gaseous acetylacetonates. In the first two groups its values mostly lie above the enthalpies. On r²SCAN+rVV10's structures the four shares were 4, 8, 50 and 52% in HSE06-D3(BJ); 11, 10, 39 and 46% in rev-vdW-DF2; 43, 42, 41 and 53% in RPBE; 4, 5, 35 and 24% in ωB97M-V.", "Energies are electronic ones, extrapolated to no smearing, with no zero-point, thermal or entropy terms and no spin–orbit coupling. They hold for this slab and coverage, and the slab's size wasn't varied for this case.", "These are differences between minima. No barrier was calculated, nor any decomposition of the ligands, and each gas is the one written molecule, though some would condense or form larger ones."], "doubts": ["Some of these results are doubtful; see the notes after them."], "values": [{"quantity": "energy to take up the last ligand", "definition": "[the surface with 1 N₂H₄ on its Zr atom] + N₂H₄ → [the surface with 2 N₂H₄ on its Zr atom]", "eV": {"r²SCAN+rVV10": -1.43, "HSE06-D3(BJ)": -1.39, "rev-vdW-DF2": -1.33, "RPBE": -0.82, "ωB97M-V": -1.41}, "agreement": "The 4 methods with dispersion agree on the sign, and span 0.10 eV, or 7% of r²SCAN+rVV10's value. RPBE, without dispersion, has the same sign as r²SCAN+rVV10."}, {"quantity": "energy for the atom to leave with its ligands", "definition": "[the surface with 2 N₂H₄ on its Zr atom] → [the surface without its Zr atom and 4 F] + ZrF₄(N₂H₄)₂", "eV": {"r²SCAN+rVV10": 3.88, "HSE06-D3(BJ)": 3.57, "rev-vdW-DF2": 3.02, "RPBE": 0.36, "ωB97M-V": 3.96}, "agreement": "The 4 methods with dispersion agree on the sign, and span 0.94 eV, or 24% of r²SCAN+rVV10's value. RPBE, without dispersion, has the same sign as r²SCAN+rVV10."}, {"quantity": "energy for the atom to leave as its plain halide", "definition": "[the starting surface] → [the surface without its Zr atom and 4 F] + ZrF₄", "eV": {"r²SCAN+rVV10": 2.66, "HSE06-D3(BJ)": 2.46, "rev-vdW-DF2": 2.09, "RPBE": 0.89, "ωB97M-V": 2.71}, "agreement": "The 4 methods with dispersion agree on the sign, and span 0.62 eV, or 23% of r²SCAN+rVV10's value. RPBE, without dispersion, has the same sign as r²SCAN+rVV10."}, {"quantity": "energy of the whole removal from this site", "definition": "[the starting surface] + 2 N₂H₄ → [the surface without its Zr atom and 4 F] + ZrF₄(N₂H₄)₂", "eV": {"r²SCAN+rVV10": 0.41, "HSE06-D3(BJ)": 0.41, "rev-vdW-DF2": 0.12, "RPBE": -0.34, "ωB97M-V": 0.52}, "agreement": "The 4 methods with dispersion agree on the sign, and span 0.40 eV, or 98% of r²SCAN+rVV10's value. RPBE, without dispersion, has the opposite sign to r²SCAN+rVV10."}], "notes": ["With 1 N₂H₄, 1 of the surface's own O has changed site. That state's energy includes this, on which the methods can differ much.", "With 1 N₂H₄, the Zr atom has moved 6.4 Å from its place in the rebuilt surface.", "With 2 N₂H₄, 1 of the surface's own O has changed site. That state's energy includes this, on which the methods can differ much.", "With 2 N₂H₄, the Zr atom has moved 6.4 Å from its place in the rebuilt surface."], "states": {"about": "All of these are r²SCAN+rVV10's, unless a key names another method. An atom's number is its place in the cell, and a bonded neighbour is any atom within about 1.3 times the sum of the covalent radii. A slab's gap and edges are those of the whole thin slab at its k-points, surface states and underside included, so they aren't the material's own. Where a molecule has no bound empty level, its LUMO is a state of its box. The dipole is the whole cell's, and is positive where its positive end is on top. Numbers differ from state to state. Positions are those of the reacting atom, its ligands and their bonded neighbours, or of the atoms around a vacancy, with the vacuum along +z.", "each": [{"state": "the starting surface", "formula": "Zr₃₆O₄₈F₄₈", "other_starts_relaxed_by_dft_lie_higher_by_eV": [0.19, 0.33, 0.33, 0.37, 0.37, 0.43, 0.43, 0.85], "bonded_neighbours_Å": {"Zr112": "F128 1.89, F131 1.89, F95 1.90, F124 2.22, F130 2.22, F127 2.24"}, "bonds_that_tie_it_to_the_surface_Å": {"Zr112": [2.22, 2.22, 2.24]}, "bader_charges_e": {"Zr112": 2.82}, "gap_eV": {"r²SCAN+rVV10": 4.6, "HSE06-D3(BJ)": 5.74}, "band_edges_from_the_vacuum_eV": {"r²SCAN+rVV10": {"highest_filled": -9.79, "lowest_empty": -5.18}, "HSE06-D3(BJ)": {"highest_filled": -10.65, "lowest_empty": -4.91}}, "dipole_e_Å": -0.2, "positions_Å": "F95 0.27 -3.77 18.82; Zr112 -0.48 -2.16 18.16; F124 -1.20 -0.70 16.65; F127 0.88 -2.41 16.40; F128 -1.99 -1.82 19.26; F130 -1.85 -3.40 16.92; F131 0.73 -0.84 18.77"}, {"state": "the surface with 1 N₂H₄ on its Zr atom", "formula": "Zr₃₆N₂H₄O₄₈F₄₈", "other_starts_relaxed_by_dft_lie_higher_by_eV": [0.65, 0.7, 0.73, 1.08, 1.08, 1.45, 1.47, 1.5, 1.55], "bonded_neighbours_Å": {"Zr112": "F101 1.91, F132 2.06, F125 2.10, F121 2.11, F128 2.12, N134 2.32, N133 2.33, O109 2.52"}, "bonds_that_tie_it_to_the_surface_Å": {"Zr112": [2.06, 2.1, 2.11, 2.12, 2.52]}, "ligands'_bonds_to_metal_atoms_Å": ["N₂H₄: N133–Zr112 2.33, N134–Zr112 2.32"], "rise_from_its_starting_place_Å": -0.75, "bader_charges_e": {"Zr112": 2.76, "N133": -0.77, "sum over the ligands": 0.26}, "gap_eV": {"r²SCAN+rVV10": 4.6, "HSE06-D3(BJ)": 5.74}, "dipole_e_Å": 1.19}, {"state": "the surface with 2 N₂H₄ on its Zr atom", "formula": "Zr₃₆N₄H₈O₄₈F₄₈", "other_starts_relaxed_by_dft_lie_higher_by_eV": [0.09, 0.18, 0.34, 0.43, 0.51, 1.76, 1.76, 2.04, 2.04], "bonded_neighbours_Å": {"Zr112": "F101 1.93, F125 2.09, F132 2.11, F128 2.12, F121 2.21, N133 2.29, N134 2.36, N139 2.40"}, "bonds_that_tie_it_to_the_surface_Å": {"Zr112": [2.09, 2.11, 2.12, 2.21]}, "ligands'_bonds_to_metal_atoms_Å": ["N₂H₄: N133–Zr112 2.29, N134–Zr112 2.36", "N₂H₄: N139–Zr112 2.40"], "rise_from_its_starting_place_Å": -0.52, "bader_charges_e": {"Zr112": 2.75, "N133": -0.8, "N139": -0.77, "sum over the ligands": 0.39}, "gap_eV": {"r²SCAN+rVV10": 4.13, "HSE06-D3(BJ)": 5.28}, "band_edges_from_the_vacuum_eV": {"r²SCAN+rVV10": {"highest_filled": -6.98, "lowest_empty": -2.84}, "HSE06-D3(BJ)": {"highest_filled": -7.84, "lowest_empty": -2.56}}, "dipole_e_Å": 1.5, "positions_Å": "F101 -6.13 1.83 19.46; Zr112 -5.48 1.87 17.64; F121 -4.22 3.07 16.28; F125 -6.83 3.19 16.73; F128 -4.39 0.73 16.23; F132 -7.00 0.52 17.06; N133 -3.46 1.32 18.57; N134 -4.27 0.12 18.64; H135 -3.16 1.65 19.48; H136 -2.66 1.14 17.96; H137 -4.43 -0.15 19.60; H138 -3.82 -0.63 18.12; N139 -4.97 4.05 18.51; N140 -3.57 4.34 18.70; H141 -5.42 4.11 19.42; H142 -5.41 4.74 17.90; H143 -3.46 5.34 18.87; H144 -3.12 4.17 17.80"}, {"state": "N₂H₄", "formula": "N₂H₄", "other_starts_relaxed_by_dft_lie_higher_by_eV": [0.12], "bader_charges_e": {"N1": -0.69}}, {"state": "the surface without its Zr atom and 4 F", "formula": "Zr₃₅O₄₈F₄₄", "other_starts_relaxed_by_dft_lie_higher_by_eV": [0.06, 0.09, 0.1, 0.12, 0.15, 1.17, 1.21, 1.3, 1.33, 1.37], "bonded_neighbours_Å": {"F123": "Zr105 1.89", "F126": "Zr111 1.89", "F121": "Zr102 1.89", "Zr105": "F123 1.89, F99 2.23, O92 2.12, O109 2.15, O89 2.19, O86 2.23, O79 2.25", "F124": "Zr106 1.90", "Zr112": "F127 1.88, F117 2.12, F100 2.24, F114 2.41, O85 2.06, O109 2.15, O89 2.16", "Zr106": "F124 1.90, F119 2.19, O88 2.11, O108 2.13, O85 2.16, O91 2.25, O80 2.30"}, "gap_eV": {"r²SCAN+rVV10": 4.55, "HSE06-D3(BJ)": 5.69}, "dipole_e_Å": 0.01, "positions_Å": "Zr105 8.45 9.46 14.56; Zr106 14.61 13.20 14.60; Zr112 11.37 10.92 15.24; F121 5.50 10.90 16.69; F123 8.24 9.57 16.44; F124 14.81 12.93 16.47; F126 4.81 7.33 17.01"}, {"state": "ZrF₄(N₂H₄)₂", "formula": "ZrN₄H₈F₄", "other_starts_relaxed_by_dft_lie_higher_by_eV": [0.1], "bonded_neighbours_Å": {"Zr1": "F3 1.92, F2 1.93, F4 1.97, F5 1.97, N6 2.42, N12 2.47"}, "bader_charges_e": {"Zr1": 2.76, "F2": -0.72, "F3": -0.71, "F4": -0.74, "F5": -0.74, "N6": -0.79, "N12": -0.76}, "homo_lumo_gap_eV": {"r²SCAN+rVV10": 5.71, "HSE06-D3(BJ)": 6.56}, "positions_Å": "Zr1 8.15 7.45 7.94; F2 8.96 6.70 6.36; F3 6.71 6.28 8.47; F4 7.18 8.94 7.10; F5 9.52 6.95 9.27; N6 7.78 8.94 9.81; N7 6.65 9.83 9.73; H8 8.67 9.43 9.90; H9 7.66 8.36 10.63; H10 6.89 10.71 10.18; H11 6.50 10.00 8.75; N12 9.93 9.12 7.61; N13 10.61 9.48 8.83; H14 10.55 8.75 6.90; H15 9.49 9.96 7.24; H16 10.80 8.59 9.29; H17 11.50 9.93 8.62"}, {"state": "ZrF₄", "formula": "ZrF₄", "bonded_neighbours_Å": {"Zr1": "F5 1.90, F3 1.90, F2 1.90, F4 1.90"}, "bader_charges_e": {"Zr1": 2.75, "F5": -0.69}}]}, "notes_on_the_results": {"doubts": ["In the surface with 1 N₂H₄ on its Zr atom, 4 atoms that lay over 6 Å from the site have moved by over 0.9 Å, so its energy includes a wider rearrangement, and may depend on the cell.", "In the surface with 2 N₂H₄ on its Zr atom, 4 atoms that lay over 6 Å from the site have moved by over 0.9 Å, so its energy includes a wider rearrangement, and may depend on the cell."]}, "run_times": ["r²SCAN+rVV10 relaxation in our DFT code, with the learned potential PET-MAD choosing the steps, 50 runs (127 to 144 atoms): 41 to 286 s each on 16 vCPUs (AMD EPYC, AMD EPYC 9755, Intel Xeon, Intel Xeon 6975P-C).", "r²SCAN+rVV10 single point in our DFT code, with a search for lower electronic states, 50 runs (127 to 144 atoms): 79 to 445 s each on 16 vCPUs (AMD EPYC, AMD EPYC 9755, Intel Xeon, Intel Xeon 6975P-C).", "search for low forms with the learned potential PET-MAD and D3(BJ), 12 runs (127 to 144 atoms): 872 to 7,659 s each on 16 vCPUs (AMD EPYC, Intel Xeon).", "search for low forms with the learned potential PET-MAD and D3(BJ), 2 runs (132 atoms): 2,909 to 4,368 s each on 32 vCPUs (AMD EPYC, Intel Xeon).", "rev-vdW-DF2 single point in our DFT code, with a search for lower electronic states, 5 runs (127 to 144 atoms): 92 to 199 s each on 16 vCPUs (AMD EPYC 9755).", "RPBE single point in our DFT code, with a search for lower electronic states, 5 runs (127 to 144 atoms): 79 to 94 s each on 16 vCPUs (AMD EPYC 9755).", "HSE06-D3(BJ) single point in our DFT code, with a search for lower electronic states, 5 runs (127 to 144 atoms): 18 to 21 s each on one H100.", "ωB97M-V single point in our DFT code, with a search for lower electronic states, 5 runs (127 to 144 atoms): 46 to 60 s each on one H100.", "search for a molecule's low forms with the learned potential OrbMol-v2, 3 runs (5 to 17 atoms): 13 to 101 s each on 8 vCPUs (AMD EPYC, Intel Xeon).", "r²SCAN+rVV10 relaxation of a molecule in our DFT code, with the learned potential OrbMol-v2 choosing the steps, 5 runs (5 to 17 atoms): 17 to 61 s each on 16 vCPUs (AMD EPYC, Intel Xeon).", "r²SCAN+rVV10 single point of a molecule in our DFT code, with a search for lower electronic states, 3 runs (5 to 6 atoms): 27 to 44 s each on 8 vCPUs (AMD EPYC).", "rev-vdW-DF2 single point of a molecule in our DFT code, with a search for lower electronic states, 2 runs (5 to 6 atoms): 20 to 45 s each on 8 vCPUs (AMD EPYC).", "RPBE single point of a molecule in our DFT code, with a search for lower electronic states, 2 runs (5 to 6 atoms): 12 to 24 s each on 8 vCPUs (AMD EPYC).", "HSE06-D3(BJ) single point of a molecule in our DFT code, with a search for lower electronic states (6 atoms): 21 s on 8 vCPUs (AMD EPYC).", "ωB97M-V single point of a molecule in our DFT code, with a search for lower electronic states (6 atoms): 74 s on 8 vCPUs (AMD EPYC).", "r²SCAN+rVV10 single point of a molecule in our DFT code, with a search for lower electronic states, 2 runs (17 atoms): 54 to 96 s each on 16 vCPUs (AMD EPYC, Intel Xeon).", "rev-vdW-DF2 single point of a molecule in our DFT code, with a search for lower electronic states (17 atoms): 90 s on 16 vCPUs (Intel Xeon).", "RPBE single point of a molecule in our DFT code, with a search for lower electronic states (17 atoms): 105 s on 16 vCPUs (Intel Xeon).", "HSE06-D3(BJ) single point of a molecule in our DFT code, with a search for lower electronic states (17 atoms): 12 s on one H100.", "ωB97M-V single point of a molecule in our DFT code, with a search for lower electronic states (17 atoms): 22 s on one H100.", "HSE06-D3(BJ) single point of a molecule in our DFT code, with a search for lower electronic states (5 atoms): 12 s on one H200.", "ωB97M-V single point of a molecule in our DFT code, with a search for lower electronic states (5 atoms): 14 s on one H200."]}